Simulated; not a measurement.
{"formula": "KAgF3", "space_group": "Pnma", "property": "phonon spectrum", "method": {"name": "harmonic phonons by finite displacements in r²SCAN", "program": "The DFT code for the forces and phonopy 4.13 for the interpolation, with our own scripts for the force constants and sums", "known_error": "In our tests of r²SCAN on magnetic insulators, mostly with a U, the highest optical frequency at Γ, without any longitudinal shift, was typically 1% from the measured one and at worst 35% (17 crystals), and the entropy, which lacks the spins' part, up to 22% too low (4)."}, "notes": ["The force constants are from frozen waves at 8 distinct wavevectors, on a superlattice that is at least 12 Å across. The softest waves were calculated again with more k-points.", "The sums over the modes are given whether or not the crystal survives to each temperature, and leave out anharmonicity, thermal expansion and the spins' part.", "An instability between the calculated wavevectors could be missed, as could a weak one to a uniform strain.", "The Debye temperature is that of a Debye spectrum with the same mean frequency, and can lie far from the usual one, which rests on the sound waves.", "The dispersion's lines are in the reciprocal axes of the conventional cell, and run from Γ up to the wave that doubles the primitive cell. A point with * is interpolated, which is least sure for the lowest branches, and can make a real mode imaginary. Without the LO–TO splitting, its longitudinal modes may be too low at ζ = 0, and any interpolated point is less sure.", "Wavevectors q are in the reciprocal axes of the conventional cell.", "The remaining notes are on the crystal's structure and ground state.", "r²SCAN can choose the wrong magnetic order, or give one to a crystal that really has none."], "caution": "Some of these results are doubtful; see the notes after them.", "values": {"has_imaginary_modes": false, "highest_frequency_cm-1": 457, "optical_frequencies_at_gamma_cm-1": [61, 68, 70, 74, 78, 80, 86, 88, 90, 94, 99, 105, 115, 115, 115, 117, 117, 124, 127, 135, 136, 140, 140, 144, 146, 150, 151, 153, 154, 160, 161, 163, 168, 173, 185, 192, 193, 196, 199, 207, 209, 212, 218, 238, 269, 278, 282, 311, 321, 360, 366, 427, 428, 431, 432, 455, 457], "frequencies_at_zone_boundary_cm-1": {"q = (0, 1/2, 0)": [35, 35, 39, 39, 77, 77, 85, 85, 86, 86, 94, 94, 107, 107, 110, 110, 114, 114, 117, 117, 118, 118, 126, 126, 138, 138, 143, 143, 150, 150, 156, 156, 160, 160, 178, 178, 182, 182, 184, 184, 199, 199, 212, 212, 213, 213, 231, 231, 305, 305, 331, 331, 415, 415, 416, 416, 430, 430, 430, 430], "q = (1/2, 0, 0)": [42, 42, 54, 54, 73, 73, 82, 82, 87, 87, 90, 90, 98, 98, 108, 108, 112, 112, 120, 120, 126, 126, 128, 128, 135, 135, 138, 138, 150, 150, 156, 156, 164, 164, 171, 171, 175, 175, 188, 188, 206, 206, 208, 208, 219, 219, 254, 254, 300, 300, 340, 340, 356, 356, 428, 428, 434, 434, 456, 456], "q = (1/2, 0, 1/2)": [42, 42, 55, 55, 68, 68, 81, 81, 84, 84, 90, 90, 91, 91, 98, 98, 102, 102, 103, 103, 115, 115, 120, 120, 144, 144, 148, 148, 155, 155, 160, 160, 167, 167, 175, 175, 180, 180, 195, 195, 200, 200, 222, 222, 227, 227, 252, 252, 276, 276, 336, 336, 347, 347, 429, 429, 436, 436, 456, 456], "q = (0, 0, 1/2)": [49, 49, 51, 51, 70, 70, 74, 74, 81, 81, 92, 92, 95, 95, 103, 103, 108, 108, 114, 114, 116, 116, 124, 124, 135, 135, 140, 140, 160, 160, 163, 163, 163, 163, 171, 171, 179, 179, 185, 185, 201, 201, 209, 209, 227, 227, 254, 254, 299, 299, 341, 341, 356, 356, 430, 430, 439, 439, 456, 456], "q = (0, 1/2, 1/2)": [52, 52, 55, 55, 62, 62, 69, 69, 83, 83, 85, 85, 113, 113, 114, 114, 115, 115, 118, 118, 121, 121, 126, 126, 132, 132, 141, 141, 147, 147, 158, 158, 164, 164, 168, 168, 188, 188, 193, 193, 195, 195, 202, 202, 227, 227, 232, 232, 339, 339, 340, 340, 401, 401, 402, 402, 438, 438, 440, 440], "q = (1/2, 1/2, 1/2)": [52, 52, 52, 52, 66, 66, 66, 66, 87, 87, 87, 87, 102, 102, 102, 102, 106, 106, 106, 106, 130, 130, 130, 130, 141, 141, 141, 141, 156, 156, 156, 156, 167, 167, 167, 167, 191, 191, 191, 191, 204, 204, 204, 204, 231, 231, 231, 231, 317, 317, 317, 317, 413, 413, 413, 413, 432, 432, 432, 432], "q = (1/2, 1/2, 0)": [61, 61, 61, 61, 66, 66, 66, 66, 96, 96, 96, 96, 110, 110, 110, 110, 117, 117, 117, 117, 128, 128, 128, 128, 136, 136, 136, 136, 146, 146, 146, 146, 169, 169, 169, 169, 184, 184, 184, 184, 206, 206, 206, 206, 225, 225, 225, 225, 340, 340, 340, 340, 401, 401, 401, 401, 437, 437, 437, 437]}, "dispersion_cm-1": {"(ζ, 0, 0)": {"ζ = 0": [0, 0, 0, 61, 68, 70, 74, 78, 80, 86, 88, 90, 94, 99, 105, 115, 115, 115, 117, 117, 124, 127, 135, 136, 140, 140, 144, 146, 150, 151, 153, 154, 160, 161, 163, 168, 173, 185, 192, 193, 196, 199, 207, 209, 212, 218, 238, 269, 278, 282, 311, 321, 360, 366, 427, 428, 431, 432, 455, 457], "ζ = 1/4*": [22, 30, 44, 56, 72, 73, 76, 76, 77, 91, 92, 95, 96, 101, 103, 108, 111, 114, 120, 122, 123, 129, 130, 131, 134, 136, 141, 146, 148, 151, 152, 158, 162, 162, 164, 170, 175, 184, 188, 191, 196, 206, 207, 207, 216, 220, 243, 265, 286, 300, 318, 329, 361, 363, 428, 428, 432, 433, 456, 457], "ζ = 1/2": [42, 42, 54, 54, 73, 73, 82, 82, 87, 87, 90, 90, 98, 98, 108, 108, 112, 112, 120, 120, 126, 126, 128, 128, 135, 135, 138, 138, 150, 150, 156, 156, 164, 164, 171, 171, 175, 175, 188, 188, 206, 206, 208, 208, 219, 219, 254, 254, 300, 300, 340, 340, 356, 356, 428, 428, 434, 434, 456, 456]}, "(0, ζ, 0)": {"ζ = 0": [0, 0, 0, 61, 68, 70, 74, 78, 80, 86, 88, 90, 94, 99, 105, 115, 115, 115, 117, 117, 124, 127, 135, 136, 140, 140, 144, 146, 150, 151, 153, 154, 160, 161, 163, 168, 173, 185, 192, 193, 196, 199, 207, 209, 212, 218, 238, 269, 278, 282, 311, 321, 360, 366, 427, 428, 431, 432, 455, 457], "ζ = 1/4*": [17, 20, 47, 53, 58, 73, 78, 79, 85, 89, 90, 95, 99, 105, 110, 113, 113, 115, 117, 119, 124, 124, 125, 132, 137, 140, 143, 146, 149, 150, 155, 155, 158, 163, 167, 173, 176, 182, 189, 197, 197, 205, 207, 209, 209, 216, 222, 254, 295, 304, 310, 351, 357, 379, 428, 428, 431, 431, 446, 449], "ζ = 1/2": [35, 35, 39, 39, 77, 77, 85, 85, 86, 86, 94, 94, 107, 107, 110, 110, 114, 114, 117, 117, 118, 118, 126, 126, 138, 138, 143, 143, 150, 150, 156, 156, 160, 160, 178, 178, 182, 182, 184, 184, 199, 199, 212, 212, 213, 213, 231, 231, 305, 305, 331, 331, 415, 415, 416, 416, 430, 430, 430, 430]}, "(0, 0, ζ)": {"ζ = 0": [0, 0, 0, 61, 68, 70, 74, 78, 80, 86, 88, 90, 94, 99, 105, 115, 115, 115, 117, 117, 124, 127, 135, 136, 140, 140, 144, 146, 150, 151, 153, 154, 160, 161, 163, 168, 173, 185, 192, 193, 196, 199, 207, 209, 212, 218, 238, 269, 278, 282, 311, 321, 360, 366, 427, 428, 431, 432, 455, 457], "ζ = 1/4*": [27, 29, 55, 63, 67, 69, 69, 77, 78, 83, 84, 92, 97, 98, 100, 100, 109, 111, 117, 118, 123, 126, 127, 132, 137, 142, 143, 145, 152, 156, 159, 159, 159, 161, 165, 172, 178, 179, 187, 190, 199, 199, 206, 210, 216, 227, 242, 265, 285, 301, 318, 328, 361, 366, 428, 429, 432, 436, 456, 457], "ζ = 1/2": [49, 49, 51, 51, 70, 70, 74, 74, 81, 81, 92, 92, 95, 95, 103, 103, 108, 108, 114, 114, 116, 116, 124, 124, 135, 135, 140, 140, 160, 160, 163, 163, 163, 163, 171, 171, 179, 179, 185, 185, 201, 201, 209, 209, 227, 227, 254, 254, 299, 299, 341, 341, 356, 356, 430, 430, 439, 439, 456, 456]}}, "density_of_states": {"bin_width_cm-1": 25, "percent_of_modes": [0, 3, 9, 10, 15, 12, 12, 8, 7, 4, 1, 1, 2, 3, 2, 1, 1, 7, 2]}, "mean_frequency_cm-1": 186, "mean_frequency_by_element_cm-1": {"K": 114, "Ag": 157, "F": 220}, "debye_temperature_of_the_mean_frequency_K": 357, "widest_gap_cm-1": 7, "branch_groups": [{"branches": 48, "range_cm-1": [0, 269], "kinetic_energy_percent": {"F": 53, "K": 25, "Ag": 22}}, {"branches": 12, "range_cm-1": [276, 457], "kinetic_energy_percent": {"F": 89, "Ag": 11}}], "zero_point_energy_meV_per_atom": 34.6, "vibrational_free_energy_meV_per_atom": {"50 K": 34, "100 K": 30, "200 K": 11, "298 K": -19, "600 K": -151, "1000 K": -386}, "vibrational_entropy_J_per_K_mol_atoms": {"50 K": 3.8, "100 K": 11.7, "200 K": 24.4, "298 K": 33.2, "600 K": 49.8, "1000 K": 62.4}, "isochoric_heat_capacity_J_per_K_mol_atoms": {"50 K": 7.5, "100 K": 15.1, "200 K": 21.0, "298 K": 22.9, "600 K": 24.4, "1000 K": 24.7}, "isochoric_specific_heat_at_298_K_J_per_g_K": 0.562, "mean_on_site_force_constant_N_per_m": {"K": 33, "Ag": 232, "F": 70}, "rms_displacement_along_one_axis_at_298_K_Å": {"K": 0.15, "Ag": 0.1, "F": 0.151}, "rms_displacement_along_one_axis_at_0_K_Å": {"K": 0.066, "Ag": 0.039, "F": 0.075}, "rms_displacement_by_axis_at_298_K_Å": {"K": {"a": 0.157, "b": 0.145, "c": 0.15}, "Ag": {"a": 0.104, "b": 0.094, "c": 0.101}, "F": {"a": 0.161, "b": 0.146, "c": 0.147}}}, "measured": ["Measured: highest zone-centre phonon 464 cm⁻¹ (powder, 123 K, Raman)."], "structure": {"cell": {"a": 6.371, "b": 8.358, "c": 6.039}, "sites": [["K", "4c", 0.0553, 0.25, 0.5113], ["Ag", "4a", 0, 0, 0], ["F", "4c", -0.0166, 0.25, 0.067], ["F", "8d", 0.1869, 0.5347, 0.2785]], "relaxed_in": "r²SCAN", "starting_structure": "a measured one from the Crystallography Open Database"}, "ground_state": {"method": "r²SCAN", "program": "dft", "energy_above_hull_meV_per_atom": 0, "magnetic_order": "antiferromagnetic"}, "notes_on_the_results": {"notes": ["With so small a gap the electrons are smeared by 0.15 eV, as a metal's are, which can put some of them across it.", "The band gap in r²SCAN is too small for Born charges, so the LO–TO splitting is left out near Γ, and the top of each band of modes may be too low. So may the highest frequency, and any gap between the bands may be too wide or not be real.", "The zone's boundary is listed only where a wave doubles the cell. The softest mode there has 50% of its kinetic energy on Ag, 29% on F and 20% on K, and moves the atoms mostly along a.", "The forces are those of its calculated antiferromagnetic order at 0 K.", "The remaining notes are on the crystal's structure and ground state.", "The crystal's relaxation moved far from the starting structure.", "Without a U, the gap in r²SCAN of a compound with moments on an open d shell can be several times too narrow."]}, "run_times": {"this_property": ["r²SCAN single point, 90 runs (spin-polarised): from 36 s (20 atoms, 192 k-points) to 5.9 min (40 atoms, 192 k-points) on 16 vCPUs (AMD EPYC), summing to 3.2 h.", "phonopy, phonon spectrum and thermal properties from given force constants (20 atoms): 2 s on 4 vCPUs (Intel Xeon).", "phonopy, phonon density of states from given force constants (20 atoms): 2 s on 4 vCPUs (Intel Xeon).", "phonopy, phonon dispersion from given force constants (20 atoms): 1 s on 4 vCPUs (Intel Xeon).", "Together these used 51 vCPU-hours."]}}